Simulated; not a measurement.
{"formula": "TiMnCoSi", "space_group": "F-43m", "property": "infrared spectrum", "method": {"name": "r²SCAN, from the harmonic vibrations at Γ and the Born charges", "program": "dft", "known_error": "In our tests of r²SCAN on 200 measured infrared and Raman lines of 41 crystals, half of the frequencies were within 1.6% and nine in ten within 7%, soft ones worst, but no intensity was compared with a measurement."}, "notes": ["By symmetry, the optical modes are 3T2, seen in both Raman and infrared spectra.", "Only a few kinds of bond are examined in naming a mode's motion, so it may also stretch others.", "The lines are at their harmonic, transverse frequencies. Stability away from Γ wasn't calculated. Intensities are areas, averaged over directions and for a mole of the formula as it's written. A relative one has the largest as 100. Only the main shares of the kinetic energy are given.", "The remaining notes are on the crystal's structure and ground state.", "r²SCAN puts the magnetic metals Cr, Fe and Co too low in energy beside many of their compounds, so one that has been made can seem unstable, most of all where that element is among its competing phases.", "In an intermetallic compound, boride, carbide or silicide of a transition metal, the gap in r²SCAN can be too wide as well as too narrow."], "structure": {"cell": {"a": 5.677}, "sites": [["Ti", "4a", 0, 0, 0], ["Mn", "4c", 0.25, 0.25, 0.25], ["Co", "4d", 0.75, 0.75, 0.75], ["Si", "4b", 0.5, 0.5, 0.5]], "relaxed_in": "r²SCAN", "starting_structure": "a calculated one from the Open Quantum Materials Database"}, "values": {"infrared_active_lines": 3, "strongest_line_cm-1": 296, "its_intensity_km_per_mol": 3395, "total_intensity_km_per_mol": 6512, "highest_polar_longitudinal_frequency_cm-1": 431, "lines": [{"frequency_cm-1": 296, "symmetry": "T2", "relative_intensity": 100, "raman_active": true, "kinetic_energy": "Co 57%, Ti 38%"}, {"frequency_cm-1": 319, "symmetry": "T2", "relative_intensity": 41, "raman_active": true, "kinetic_energy": "Mn 56%, Ti 29%"}, {"frequency_cm-1": 345, "symmetry": "T2", "relative_intensity": 50, "raman_active": true, "kinetic_energy": "Si 77%", "motion": "stretches Mn–Si"}]}, "ground_state": {"method": "r²SCAN", "program": "dft", "energy_above_hull_meV_per_atom": 65, "magnetic_order": "none"}, "notes_on_the_results": {"notes": ["The Born charges, as means over directions and each element's atoms, are 5.65 for Ti, −5.72 for Mn, −4.24 for Co and 4.31 for Si. A flat surface's strongest phonon polariton, at which the permittivity is −1, lies at 428 cm⁻¹, and most of its motion is that of lines of higher frequency than the one at 296 cm⁻¹."]}, "run_times": {"this_property": ["r²SCAN DFPT Γ-point phonons, permittivity and Born charges with their ground state (4 atoms, 9×9×9 k-mesh, further k-points of its own for the field's response): 19 s on 4 vCPUs (Intel Xeon)."]}}